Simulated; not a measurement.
{"formula": "CaZn4Si3", "space_group": "P4/mmm", "property": "orbital make-up of the electronic states", "method": {"name": "r²SCAN, with Löwdin's projections of the states", "program": "our DFT code", "known_error": "In our tests on 61 crystals, our DFT code and VASP agreed within 0.05 eV on a centre and 1 point on a share nine times in ten, but another choice of orbitals often changes a share by 10 to 60% of itself, and typically moves a centre by 0.1 eV, or by 0.3 for an early metal's d and 0.7 for a metal's p."}, "notes": ["Our DFT code projects the states on free atoms' orbitals, made orthogonal by Löwdin's method, and our own script averages over energy, so counts and shares are approximate.", "A shell's centre is the mean energy of the middle 80% of its filled states, over all its element's atoms, and its marks are the means around their 10% and 90% points. Its count includes its share of the bonds, so a formally empty shell has one too.", "In our tests against measurement (in arXiv:1505.05245 and arXiv:2007.11150), r²SCAN put the d states of Zn and Cd 1.6 to 3.2 eV too high.", "Energies are from the Fermi level, and states are counted down to −17 eV. A shell may have gaps between its marks, so its centre is a mean and needn't be a level. Weight in a distant band can pull a mark far out, and the centre too.", "Densities of states are of both spins, and are converged to about 5%, except beside narrow peaks and in dips. Those at the Fermi level are averaged over about 0.1 eV, so beside a steep edge they take in its tail.", "The rest of the states lies in shells that aren't named, such as most elements' outer s, or in no orbital, as between the atoms. Most metals' empty p shells aren't projected on, so their neighbours' counts and shares take in part of that weight.", "The empty d shell of Ca is projected on for the shares, and not for the counts.", "The d shell of Ca is wide enough to take in part of the neighbours' states, so its weight at the Fermi level can be too high."], "values": {"filled_shells": {"Zn 3d": {"electrons_per_atom": 10.0, "centre_eV": -8.07, "lower_mark_eV": -8.5, "upper_mark_eV": -7.6}, "Si 3p": {"electrons_per_atom": 4.0, "centre_eV": -3.68, "lower_mark_eV": -7.7, "upper_mark_eV": -1.1}}, "states_at_the_fermi_level_per_eV_per_atom": 0.16, "mean_states_per_eV_per_atom_in_ranges_from_the_fermi_level": {"−1.5 to 0 eV": 0.23, "−0.3 to 0 eV": 0.21, "0 to 0.3 eV": 0.12, "0 to 1.5 eV": 0.31}, "shares_at_the_fermi_level_percent": {"Si 3p": 49, "Ca 3d": 9, "Zn 3d": 3, "the rest": 39}, "states_at_the_fermi_level_per_eV_per_atom_of_its_element": {"Ca 3d": 0.12, "Zn 3d": 0.009, "Si 3p": 0.21}}, "structure": {"cell": {"a": 4.23, "c": 7.788}, "sites": [["Ca", "1a", 0, 0, 0], ["Zn", "4i", 0, 0.5, 0.3195], ["Si", "1b", 0, 0, 0.5], ["Si", "2h", 0.5, 0.5, 0.1505]], "relaxed_in": "r²SCAN", "starting_structure": "a calculated one from the Alexandria database"}, "ground_state": {"method": "r²SCAN", "program": "our DFT code", "energy_above_hull_meV_per_atom": 71, "magnetic_order": "none"}, "notes_on_the_results": {"notes": ["Within 1.5 eV of the Fermi level the density of states, per eV and atom and averaged over about 0.1 eV, is highest (0.59) at +1.35 eV. Within 1.5 eV of the Fermi level it is lowest (0.11) at +0.20 eV."]}, "run_times": {"this_property": ["Our DFT code, r²SCAN single point with density of states, 2 runs (8 atoms, 405 k-points, 2,304-point k-mesh for the density of states): 9 s each on 16 vCPUs (AMD EPYC).", "Of these, the runs added for the analysis of the shells (methods run: r²SCAN) used 2.4 vCPU-minutes.", "Of these, the runs added for the analysis of the Fermi level (methods run: r²SCAN) used 2.4 vCPU-minutes.", "A calculation may also rest on runs that weren't added for it."]}}